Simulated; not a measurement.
{"formula": "Y5In2Si2", "space_group": "Cmce", "property": "plasma frequency and Fermi velocity", "method": {"name": "r²SCAN", "program": "The DFT code and BoltzTraP2 26.3.1", "known_error": "In our tests on 28 metals, its plasma frequencies missed the measured ones by 13% in the median and were mostly too high, most of all in the magnets Fe and FeSn, at 1.7 and 2.6 times the measured."}, "notes": ["BoltzTraP2 interpolated the bands from 3847 irreducible k-points. The sums over the Fermi surface are at 300 K, without spin–orbit coupling. The plasma frequency is Drude's, unscreened. All electrons are taken to have one mean free path λ, which isn't calculated. Correlations that make electrons heavier are left out."], "values": {"plasma_frequency_eV": 2.37, "rms_fermi_velocity_1e5_m_per_s": 2.66, "resistivity_times_mean_free_path_1e-16_ohm_m2": 25.7, "lowest_plasma_frequency_eV": 1.58, "highest_plasma_frequency_eV": 2.86, "resistivity_times_mean_free_path_along_best_axis_1e-16_ohm_m2": 19.6, "resistivity_times_mean_free_path_along_worst_axis_1e-16_ohm_m2": 47.4}, "structure": {"cell": {"a": 15.7, "b": 7.715, "c": 7.675}, "sites": [["Y", "4a", 0, 0, 0], ["Y", "16g", 0.1257, 0.1822, 0.3218], ["In", "8d", 0.2192, 0, 0], ["Si", "8f", 0, 0.1189, 0.6218]], "relaxed_in": "r²SCAN", "starting_structure": "a calculated one from the Alexandria database"}, "ground_state": {"method": "r²SCAN", "program": "dft", "energy_above_hull_meV_per_atom": 58, "magnetic_order": "none"}, "notes_on_the_results": {"notes": ["The plasma frequency is 2.86 eV along b, 2.48 along c and 1.58 along a, with a root mean square of 2.37. On their own k-mesh, these sums have 0.79 states per eV and atom at the Fermi level.", "The resistivity times λ is 19.6 × 10⁻¹⁶ Ω m² along b, 22.2 along c and 47.4 along a, with a harmonic mean of 25.7."]}, "run_times": {"this_property": ["r²SCAN single point with band energies, 13 runs (18 atoms, 90 k-points): from 13 s (bands at 36 k-points) to 2.3 min (bands at 1,282 k-points) on 16 vCPUs, summing to 15 min.", "BoltzTraP2, band interpolation and Boltzmann transport, 5 runs (18 atoms): from 3 s (9 bands, 36 irreducible k-points) to 12 s (12 bands, 1,385 irreducible k-points) on 4 vCPUs (AMD EPYC), summing to 26 s.", "BoltzTraP2, band interpolation and Boltzmann transport (18 atoms, 12 bands, 3,847 irreducible k-points): 46 s on 32 vCPUs (Intel Xeon).", "Together these used 4.4 vCPU-hours."]}}